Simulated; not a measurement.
{"formula": "BaCoIrGe2", "space_group": "I-4m2", "property": "Bader charges", "method": {"name": "r²SCAN, with Bader's analysis of the density", "program": "our DFT code", "known_error": "In our tests on over 100 crystals, our DFT code's and VASP's mean charges of an element differed by 0.01 e in the median, and by about 0.3 e at most, in perchlorates, where our DFT code's match a calculation with all the electrons."}, "notes": ["A Bader charge is not an oxidation state: in a salt it's usually smaller, and in an alloy it also counts how the atoms share the space.", "Our own script averages the atoms' charges, and gives any maximum of the density on a bond between two like atoms of a non-metal or metalloid to those atoms.", "Electrons between the atoms, as in an electride, count as an atom's unless the density has a maximum there.", "The values leave out spin–orbit coupling.", "The remaining notes are on the crystal's structure and ground state.", "r²SCAN puts the magnetic metals Cr, Fe and Co too low in energy beside many of their compounds, so one that has been made can seem unstable, most of all where that element is among its competing phases."], "caution": "The crystal's structure or ground state is in some doubt; see the notes after the results.", "values": {"mean_charges_e": {"Ba": 1.29, "Co": -0.01, "Ir": -0.96, "Ge": -0.16}, "mean_basin_volumes_Å3": {"Ba": 25.9, "Co": 14.1, "Ir": 22.6, "Ge": 20.3}}, "structure": {"cell": {"a": 4.092, "c": 12.326}, "sites": [["Ba", "2a", 0, 0, 0], ["Co", "2c", 0, 0.5, 0.25], ["Ir", "2d", 0, 0.5, 0.75], ["Ge", "4e", 0, 0, 0.3503]], "relaxed_in": "r²SCAN", "starting_structure": "a calculated one from the Open Quantum Materials Database"}, "ground_state": {"method": "r²SCAN", "program": "our DFT code", "energy_above_hull_meV_per_atom": 40, "magnetic_order": "antiferromagnetic", "kind_of_order_is_decided_in_this_method": false}, "notes_on_the_results": {"notes": ["The remaining notes are on the crystal's structure and ground state.", "The magnetic order is undecided, since the lowest states are too close to rank with confidence. Only some starts reach its moments, and DFT often gives such a metal moments that the real one lacks, so this one's may not be real."]}, "run_times": {"this_property": ["Our DFT code, r²SCAN single point with Bader charges (10 atoms, 576 k-points, spin-polarised): 91 s on 16 vCPUs (AMD EPYC)."]}}